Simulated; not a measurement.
{"step": "Ni(tmeda)Cl2* → Ni(CH3N(CH3)CH2CHN(CH3)CH3)Cl2* + H*", "abbreviations": {"tmeda": "tetramethylethylenediamine, C6H16N2"}, "face": "NiAl(110)", "about": "Part of a network of reactions for the thermal atomic layer deposition of NiAl on itself. The slab was cut from the crystal at rev-vdW-DF2's lattice (a = 2.881 Å), and is 6.2 Å thick, with its lowest 50% of atoms held and Al and Ni outermost. In rev-vdW-DF2 it had the lowest surface energy of 8 endings of 5 low-index faces that aren't polar, each in its smallest cell, at chemical potentials midway between those of the film's equilibria with its two neighbouring solids. In rev-vdW-DF2's tests of this slab with Cl, CO and an adatom, a finer k-mesh than the energies' moved an energy of adsorption by up to 0.02 eV (1.2%), a wider cell (where the site was the same) by 0.01 eV (1.1%), and more held layers by 0.04 eV (2.9%), where the percentages are of those energies' mean size.", "method": "Plane-wave PAW DFT in our DFT code. rev-vdW-DF2 made the structures and vibrations, from starts that learned potentials proposed, and r²SCAN+rVV10, optB88-vdW and RPBE are single points on those structures. optB88-vdW is close kin to rev-vdW-DF2, so their agreement shows little, and RPBE has no dispersion, so it binds large fragments too weakly. A star marks what is adsorbed. Each fragment is alone in its cell on a clean face, where a film that grows is crowded and rough. Energies are electronic, with no zero-point energy unless they say so. The slab is Al56Ni56, with its lowest 56 atoms held, in a cell of 1.64 nm² by 25 Å, with a dipole correction. Its k-mesh is 2×2 shifted for structures and 3×3 for energies, which are extrapolated from a Gaussian smearing of 0.2 eV. Each energy had a search for lower electronic states. rev-vdW-DF2's also tested for a magnet, and the other methods have spin only where it found one. Wavenumbers are with the slab held still, so by the reduced mass the stretch of a bond to one of its atoms is too low, by up to about half where that atom is much the lighter. Reactants and products are each at their lowest found, and apart, from runs that aren't among those timed here. For a metal complex that any cycle doses, a whole silane, H2, O2, O3 and N2O, that is only among the forms in which it lands from the gas. Free molecules and solids were relaxed in rev-vdW-DF2 too, in cells and meshes of their own, and each method has one cutoff for them and the slab. Atoms count as bonded within 1.22 times the sum of their covalent radii plus 0.1 Å, and hollows of different stacking aren't told apart.", "search": "The learned potential PET-MAD began 18 scans and 40 guesses with the bonds half made, and refined the lowest, which it also tried at 24 other places. Another learned potential climbed from 32 copies of the lowest tops. DFT tried 4 of the lowest paths, and a lower one may exist. Moves between sites and conformers are taken to be faster than the step. One calculator jumped between all these structures, which is the likely cause of any warning on its trajectory's energy.", "known_errors": ["Against 15 barriers of small molecules on Ru, Rh, Ir and NiAl, derived from measurements (three are those of functionals that match molecular beams, one of them RPBE), the mean absolute error was 0.41 eV (46% of the mean size) in rev-vdW-DF2, 0.50 (55%) in r²SCAN+rVV10, 0.35 (39%) in optB88-vdW and 0.16 (18%) in RPBE. On average rev-vdW-DF2 put the 7 from the gas 0.56 eV (77%) too low, the 5 splittings on the surface 0.29 eV (31%) too low and the 3 recombinations 0.28 eV (22%) too high. In rev-vdW-DF2, 29 differences between them of over 0.2 eV (0.87 on average) were 58% off, and 86% had the right sign. So rev-vdW-DF2 missed our pass mark (0.2 eV and 25%, with differences under 50% off and 85% right in sign). RPBE met it. Trends between faces are barely tested. No measured case had a halogen, a precursor or a large ligand, or was on Mo or a silicide.", "In all 26 whole reactions that were checked against tabulated enthalpies (of metal halides, carbonyls and RuO₄), all four methods put the way from the gaseous precursor to the film too far uphill, by a mean 1.6 to 1.9 eV a molecule (47% to 57% of the mean size). Their spread doesn't show this error, and how it's shared among the steps is unknown.", "A random 162 steps were searched again on PET-MAD alone, about three times as hard and from another seed. In rev-vdW-DF2 its top was over 0.1 eV lower (about 14% of a typical barrier) in 24, and that much higher in 11. Only 10 of the lower ones were converged saddles that lead to the products, and those were at most 0.5 eV lower.", "As a test of the program alone, VASP made r²SCAN+rVV10 single points on the same structures for 1099 steps of smaller fragments without spin. Its barriers differed from our DFT code's by a mean 0.004 eV (0.6% of their mean size), and by at most 0.03."], "outcome": "The top is a saddle that was converged on DFT's forces, with a negative curvature along its mode. DFT relaxations from its two sides gave the structures before and after it. Those could stop at 0.05 eV/Å, so either may be a shelf and no true minimum.", "top_above_the_reactants_eV": {"rev-vdW-DF2": 2.16, "r²SCAN+rVV10": 2.26, "optB88-vdW": 2.28, "RPBE": 2.63, "range": "0.47 eV, 20% of their mean size (0.12 eV without RPBE)"}, "top_above_the_free_molecule_eV": {"rev-vdW-DF2": 0.55, "r²SCAN+rVV10": 0.82, "optB88-vdW": 0.51, "RPBE": 2.55, "range": "2.04 eV, 184% of their mean size (0.31 eV without RPBE)", "signs": "agree"}, "reaction_energy_eV": {"rev-vdW-DF2": -0.48, "r²SCAN+rVV10": -0.16, "optB88-vdW": -0.42, "RPBE": 0.24, "range": "0.72 eV, 222% of their mean size (0.32 eV without RPBE)", "signs": "differ, but only by RPBE's"}, "rates": {"about": "By transition-state theory, at kT/h over the highest in free energy of the top and the two sides, with no tunnelling, diffusion or count of equivalent paths. Where two fragments meet, a constant is per site, and is to be multiplied by both coverages. The adsorbate's atoms vibrate harmonically on a rigid slab, with imaginary modes and those under 50 cm⁻¹ raised to that, which understates the entropy of what is loosely bound.", "°C": [200, 300, 400], "forward": {"rev-vdW-DF2_zero_point_change_to_the_top_eV": -0.26, "rev-vdW-DF2_prefactor_over_the_top_at_300_°C_per_s": "6.6e+12", "log10_rate_constant_per_s": {"rev-vdW-DF2": [-7.6, -3.9, -1.3], "r²SCAN+rVV10": [-8.6, -4.8, -2.1], "optB88-vdW": [-8.8, -4.9, -2.2], "RPBE": [-12.5, -8.0, -4.8], "range": [4.9, 4.1, 3.5], "range_without_RPBE": [1.2, 1.0, 0.9]}}, "backward": {"rev-vdW-DF2_zero_point_change_to_the_top_eV": -0.07, "rev-vdW-DF2_prefactor_over_the_top_at_300_°C_per_s": "3.6e+13", "log10_rate_constant_per_s": {"rev-vdW-DF2": [-13.9, -9.1, -5.6], "r²SCAN+rVV10": [-11.6, -7.1, -4.0], "optB88-vdW": [-14.5, -9.5, -6.0], "RPBE": [-11.2, -6.8, -3.7], "range": [3.3, 2.7, 2.3], "range_without_RPBE": [2.9, 2.4, 2.0]}}, "from_the_gas": {"about": "Of an ideal gas that is trapped at every collision, and then either leaves or takes this step, on 15 sites a nm².", "collisions_per_site_and_s_at_10_Pa": [5200.0, 4700.0, 4300.0], "log10_chance_per_collision": {"rev-vdW-DF2": [-7.6, -6.8, -6.2], "r²SCAN+rVV10": [-10.5, -9.2, -8.2], "optB88-vdW": [-7.3, -6.5, -5.9], "RPBE": [-28.9, -24.4, -21.2], "range": [21.6, 17.9, 15.3], "range_without_RPBE": [3.2, 2.7, 2.3]}}}, "in_rev-vdW-DF2": {"apart": {"Ni(tmeda)Cl2*": "Cl to 1 Al and 1 Ni; Cl to 1 Al", "Ni(CH3N(CH3)CH2CHN(CH3)CH3)Cl2*": "Ni to 2 Al and 2 Ni; C to 1 Al; N to 1 Al; Cl to 1 Al and 1 Ni; Cl to 1 Al", "H*": "H to 1 Al and 2 Ni"}, "along_the_path": {"before": {"eV_against_the_top_on_the_structures_mesh": -1.95, "parting_C14–H16_Å": 1.1, "bonded": "Cl to 1 Ni (×2)"}, "top": {"eV_against_the_top_on_the_structures_mesh": 0.0, "parting_C14–H16_Å": 2.07, "bonded": "Ni to 1 Al; H to 1 Ni; Cl to 1 Al and 1 Ni (×2)"}, "after": {"eV_against_the_top_on_the_structures_mesh": -0.32, "parting_C14–H16_Å": 3.4, "bonded": "H to 1 Al and 1 Ni; Cl to 1 Al and 1 Ni; Cl to 1 Ni"}}, "at_the_top": {"bonds_to_the_slab_Å": {"Ni1–Al(s)": [2.81], "H16–Ni(s)": [1.59], "Cl26–Ni(s)": [2.37], "Cl26–Al(s)": [2.78], "Cl27–Ni(s)": [2.39], "Cl27–Al(s)": [2.84]}, "own_bonds_Å": {"Ni1–N6": 2.21, "C2–N6": 1.47, "N6–C7": 1.48, "N6–C11": 1.51, "C11–C14": 1.48, "Ni1–N17": 2.04, "C14–N17": 1.41, "N17–C18": 1.5, "N17–C22": 1.48, "Ni1–Cl26": 2.31, "Ni1–Cl27": 2.2}, "bader_charge_e": -0.7, "bader_charges_e": {"Ni1": 0.56, "C2": 0.28, "N6": -0.92, "C7": 0.3, "C11": 0.29, "C14": 0.27, "N17": -1.0, "C18": 0.28, "C22": 0.28, "Cl26": -0.62, "Cl27": -0.59}, "work_function_eV": {"clean": 4.87, "with_it": 3.52}, "d_band_centre_of_the_bonded_atoms_when_clean_eV": -1.54, "moment_of_the_cell_μB": 0.37, "largest_move_of_a_slab_atom_Å": 0.17, "wavenumbers_cm-1": "319i 28 41 51 57 88 97 117 122 132 166 170 174 181 189 207 218 237 246 258 272 287 297 344 352 411 427 461 467 482 525 619 647 773 815 924 950 980 988 1008 1062 1071 1074 1093 1115 1137 1140 1161 1216 1242 1247 1307 1336 1363 1370 1399 1404 1410 1421 1426 1431 1437 1442 1449 1454 1463 2874 2880 2881 2908 2922 2952 2957 2961 3004 3025 3030 3043 3056 3088 3090", "structure_Å": "Ni1 0.00 0.00 2.70; C2 2.68 1.48 3.02; H3 3.09 0.77 2.28; H4 3.53 1.86 3.62; H5 2.19 2.32 2.51; N6 1.72 0.75 3.87; C7 1.34 1.64 4.99; H8 0.86 2.54 4.56; H9 0.62 1.15 5.65; H10 2.22 1.95 5.57; C11 2.40 -0.52 4.34; H12 3.49 -0.44 4.27; H13 2.17 -0.62 5.42; C14 1.89 -1.65 3.54; H15 2.48 -2.55 3.37; H16 2.24 -1.37 1.52; N17 0.48 -1.78 3.57; C18 -0.20 -1.65 4.89; H19 -1.28 -1.74 4.72; H20 0.14 -2.47 5.56; H21 0.00 -0.69 5.36; C22 0.06 -3.06 2.97; H23 -1.04 -3.10 2.89; H24 0.42 -3.90 3.59; H25 0.49 -3.15 1.96; Cl26 -0.48 2.18 2.11; Cl27 -2.03 -0.62 2.11; Al(s) 0.24 -0.73 0.00; Ni(s) 2.55 -1.55 -0.04; Al(s) -2.21 2.64 -0.02; Ni(s) 0.23 1.80 -0.12; Al(s) -2.21 -2.44 -0.06; Ni(s) -2.25 0.09 -0.16"}}, "notes": ["Ni(tmeda)Cl2* is taken as it lands from the gas, with no full bond from its Ni to the slab. A form with one may be much lower, and may be the one in which it lands on another face.", "Whatever has over nine atoms other than H is in a wider cell than the rest. Each energy is taken against its own cell's clean slab.", "The top's structure and vibrations were found without spin. Its single point has spin, which lowers it by 0.03 eV in rev-vdW-DF2."], "doubts": ["Some of these results are doubtful; see the notes after them."], "notes_on_the_results": {"doubts": ["Each method takes the free molecule at its own lowest spin, with 0 unpaired electrons in rev-vdW-DF2, but 2 in r²SCAN+rVV10 and 2 in RPBE. On the surface they all began from rev-vdW-DF2's spin, so one that favours another may bind it too weakly, by up to several tenths of an eV."]}, "run_times": ["a search for a fragment's poses with the learned potential PET-MAD (139 atoms): 612 s on 16 vCPUs (AMD EPYC).", "a search for a step's saddles with the learned potential PET-MAD (139 atoms): 3,476 s on 16 vCPUs (Intel Xeon).", "rev-vdW-DF2 search for a saddle and its ends in our DFT code, with the learned potential PET-MAD choosing the steps, 2 runs (139 atoms): 2,344 to 2,359 s each on 16 vCPUs (AMD EPYC, Intel Xeon).", "rev-vdW-DF2 relaxation of a slab in our DFT code (112 atoms): 39 s on 16 vCPUs (AMD EPYC).", "rev-vdW-DF2 single point on a slab in our DFT code, with a search for lower electronic states, 3 runs (112 to 139 atoms): 30 to 682 s each on 16 vCPUs (AMD EPYC).", "r²SCAN+rVV10 single point on a slab in our DFT code, with a search for lower electronic states (112 atoms): 181 s on 16 vCPUs (AMD EPYC).", "optB88-vdW single point on a slab in our DFT code, with a search for lower electronic states (112 atoms): 49 s on 16 vCPUs (AMD EPYC).", "RPBE single point on a slab in our DFT code, with a search for lower electronic states (112 atoms): 39 s on 16 vCPUs (AMD EPYC).", "searches for saddles and their ends with a learned potential, and not DFT (139 atoms): 33 s on one shared H100.", "r²SCAN+rVV10 single point on a slab in our DFT code, with a search for lower electronic states (139 atoms): 342 s on 32 vCPUs (AMD EPYC).", "optB88-vdW single point on a slab in our DFT code, with a search for lower electronic states (139 atoms): 214 s on 32 vCPUs (AMD EPYC).", "RPBE single point on a slab in our DFT code, with a search for lower electronic states (139 atoms): 177 s on 32 vCPUs (AMD EPYC).", "rev-vdW-DF2 force constants of an adsorbate by finite differences in our DFT code, 5 runs (139 atoms): 636 to 4,681 s each on 16 vCPUs (AMD EPYC, Intel Xeon)."]}